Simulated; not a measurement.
{"formula": "Y2CoIrGa4", "space_group": "Amm2", "property": "electric field gradients and quadrupole couplings", "method": {"name": "r²SCAN", "program": "dft", "known_error": "These runs use the DFT code's usual PAW data, as the ground state did."}, "notes": ["The gradients are for atoms at rest. Vzz is the tensor's principal value of largest size. A coupling is the size of eQVzz/h, for the isotope's tabulated quadrupole moment Q (Stone, IAEA, INDC(NDS)-0833, 2021). A site's number counts its element's sites in the structure's order.", "Spin–orbit coupling is left out, which can move the gradients at and beside Ir. In our tests it moved some heavy elements' by next to nothing, and Bi's in Bi₂Se₃ by over half.", "At Y1, Y2, Co, Ga1 and Ga2, a coarser mesh of k-points may change the gradient by up to a quarter, or by 0.04 × 10²¹ V/m² where it is small.", "The gradients are those of the magnetic state, whose order, uneven filling of the orbitals or slight distortion can give a site a gradient or an asymmetry that the structure's symmetry forbids. Where it makes a site's atoms differ, the largest is given. An NQR line leaves out the hyperfine field of that order, which would split it.", "The remaining notes are on the crystal's structure and ground state.", "r²SCAN puts the magnetic metals Cr, Fe and Co too low in energy beside many of their compounds, so one that has been made can seem unstable, most of all where that element is among its competing phases.", "r²SCAN can give a metal moments that are too large, or that the real one lacks, and can choose the wrong order."], "caution": "Some of these results are doubtful; see the notes after them.", "structure": {"cell": {"a": 6.716, "b": 4.174, "c": 10.171}, "sites": [["Y", "2a", 0, 0, 0], ["Y", "2b", 0.5, 0, 0.1504], ["Co", "2a", 0, 0, 0.2854], ["Ir", "2b", 0.5, 0, 0.8679], ["Ga", "4c", 0.188, 0, 0.7172], ["Ga", "4c", 0.2975, 0, 0.4298]], "relaxed_in": "r²SCAN", "starting_structure": "a calculated one from the Open Quantum Materials Database"}, "values": {"sites": {"Y1": {"Vzz_1e21_V_per_m2": 5.43, "asymmetry": 0.85}, "Y2": {"Vzz_1e21_V_per_m2": -8.07, "asymmetry": 0.5}, "Co": {"Vzz_1e21_V_per_m2": 0.42, "asymmetry": 0.38, "isotope": "59Co", "quadrupole_coupling_size_MHz": 4.31, "highest_NQR_line_MHz": 0.909}, "Ir": {"Vzz_1e21_V_per_m2": -9.03, "asymmetry": 0.9, "Vzz_axis": "along b", "isotope": "191Ir", "quadrupole_coupling_size_MHz": 178, "highest_NQR_line_MHz": 100}, "Ga1": {"Vzz_1e21_V_per_m2": 6.09, "asymmetry": 0.03, "isotope": "69Ga", "quadrupole_coupling_size_MHz": 25.2, "highest_NQR_line_MHz": 12.6}, "Ga2": {"Vzz_1e21_V_per_m2": 7.72, "asymmetry": 0.06, "isotope": "69Ga", "quadrupole_coupling_size_MHz": 31.9, "highest_NQR_line_MHz": 16.0}}}, "ground_state": {"method": "r²SCAN", "program": "dft", "energy_above_hull_meV_per_atom": 54, "magnetic_order": "antiferromagnetic"}, "notes_on_the_results": {"notes": ["By Löwdin's projections in the DFT code, Ir's d orbitals hold 8.11 electrons, and dxy + dx²−y² − (dxz + dyz)/2 − dz² is −0.04, with z along the axis of Vzz. These counts move charge from anions to cations, so they compare only between sites with like neighbours, and to about 0.03 electron. A positive imbalance makes Vzz more positive, but uneven p orbitals, which aren't counted, often outweigh it.", "The gradient at Ir is less sure than the known error says.", "Where the asymmetry is near 1, Vzz's sign and axis say little.", "The remaining notes are on the crystal's structure and ground state.", "Against the structure on which the magnetic orders were first compared, the lowest one's relaxation shifts atoms by up to 0.06 Å."]}, "run_times": {"this_property": ["r²SCAN single point with electric field gradients (16 atoms, 672 k-points, spin-polarised): 11 min on 16 vCPUs (Intel Xeon).", "r²SCAN single point with electric field gradients on a coarser k-mesh as a check (16 atoms, 320 k-points, spin-polarised): 2.8 min on 16 vCPUs (Intel Xeon).", "r²SCAN single point (16 atoms, 378 k-points, spin-polarised): 2.2 min on 16 vCPUs (AMD EPYC).", "Together these used 4.2 vCPU-hours."]}}